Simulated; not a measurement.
{"formula": "CsMoH2Br8", "space_group": "P-1", "property": "band gap", "method": {"name": "HSE06, without phonons or spin–orbit coupling", "program": "dft", "known_error": "In our one test on a magnet of a 4d or 5d metal HSE06's gap was about 2 eV wider than the measured one, and in 44 magnetic insulators of 3d metals it missed by 0.7 eV on average."}, "notes": ["The least direct gap is taken within one spin.", "HSE06's band edges were sought on its k-mesh, at points where the ground state's bands lie at or near their edges, and where its own levels pointed to a narrower gap. So a place that symmetry doesn't fix is usually taken from those bands, and is only rough.", "An atomic sphere holds only a third to three quarters of a 4d or 5d ion's spin.", "Coordinates of k are in the reciprocal axes of the conventional cell.", "The remaining notes are on the crystal's structure and ground state.", "r²SCAN+U+rVV10 can choose the wrong magnetic order, or give one to a crystal that really has none."], "caution": "The crystal's structure or ground state is in some doubt; see the notes after the results.", "values": {"band_gap_eV": 1.12, "gap_type": "indirect", "valence_top_at": "near k = (0.09, 0.11, 0.51)", "conduction_bottom_at": "Γ", "least_direct_gap_eV": 1.19, "least_direct_gap_at": "Γ", "sizes_of_the_largest_moments_within_atomic_spheres_μB": {"Mo": 0.8}}, "structure": {"cell": {"a": 6.601, "b": 6.48, "c": 9.234, "alpha": 91.67, "beta": 61.31, "gamma": 81.49}, "sites": [["Cs", "1a", 0, 0, 0], ["Mo", "1b", 0, 0, 0.5], ["H", "2i", 0.5383, 0.628, 0.2861], ["Br", "2i", 0.005, 0.316, 0.6561], ["Br", "2i", 0.3083, 0.1068, 0.2364], ["Br", "2i", 0.3175, 0.7889, 0.5457], ["Br", "2i", 0.332, 0.446, 0.8912]], "relaxed_in": "r²SCAN+U+rVV10 (U = 2.7 eV on Mo)", "starting_structure": "a calculated one from the Alexandria database"}, "ground_state": {"method": "r²SCAN+U+rVV10", "program": "dft", "energy_above_hull_meV_per_atom": 66, "band_gap_eV": 0.42, "magnetic_order": "ferromagnetic", "kind_of_order_is_decided_in_this_method": false}, "notes_on_the_results": {"notes": ["Both edges belong to the majority spin.", "The remaining notes are on the crystal's structure and ground state.", "The crystal's relaxation moved far from the starting structure.", "The crystal's strongest bonds, judged by their lengths, formed layers before its relaxation, and now form a three-dimensional network.", "The magnetic order is undecided, since the lowest states are too close to rank with confidence.", "The gap depends on the order: in r²SCAN+U+rVV10 and on the same k-points, another state, with opposed spins and no net moment, has a gap that is 0.07 eV wider.", "The gap in r²SCAN+U+rVV10 may be too narrow, but a U on Mo or W can also open a gap in a crystal that is really a metal."]}, "run_times": {"this_property": ["HSE06 single point with band energies (12 atoms, 36 k-points, bands at 9 k-points, spin-polarised): 27 s on 16 vCPUs (AMD EPYC)."]}}